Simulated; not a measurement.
{"title": "Selective deposition: MoCl₅ [molybdenum pentachloride] on a layer of the inhibitor EtOH [ethanol] on amorphous SiO₂ with 4.1 OH per nm²", "layer": {"each_molecule_binds_by": "EtOH + OH* → C₂H₅O* + H₂O", "molecules_in_the_full_cell": 5, "molecules_per_nm2": 3.4, "note": "The layer is taken as given here, whether or not it would form and last at a process's temperature."}, "notation": "A star marks what is bound to the surface, and an inhibitor's group is written as its formula in square brackets.", "series": [{"series": "Selective deposition: MoCl₅ [molybdenum pentachloride] on a layer of EtOH [ethanol] on each surface", "what_changes": "the surface"}, {"series": "Selective deposition: each precursor on a layer of EtOH [ethanol] on amorphous SiO₂ with 4.1 OH per nm²", "what_changes": "the precursor"}, {"series": "Selective deposition: MoCl₅ [molybdenum pentachloride] on a layer of each inhibitor on amorphous SiO₂ with 4.1 OH per nm²", "what_changes": "the inhibitor"}], "method": {"slab": "The slab was cut from a glass that the learned potential PET-MAD-S 1.6 quenched from the melt, and that r²SCAN+rVV10 relaxed to zero stress. Its lower part is held, and the cut bonds there are capped with H or OH. That potential chose which silanols to condense, and annealed the top, and r²SCAN+rVV10 then chose among several forms. Learned potentials proposed the layer's packing. For this record DFT relaxed all but the 34 held atoms of the slab's 131 (Si₂₉C₁₀H₃₂O₆₀), in a periodic cell of 12.05 by 12.04 Å at 91° (1.45 nm²) that is 27.5 Å high. Those atoms and that height are the full layer's.", "dft": "Plane-wave PAW DFT, with a cutoff of 540 eV (around which the plane waves fade out), the Γ point alone, Gaussian smearing of 0.01 eV and a dipole correction. Each gas is one molecule in a box, at the same cutoff. Structures were converged on r²SCAN+rVV10's own forces, to 0.05 eV/Å, or at worst 0.1, unless a doubt says otherwise, by our optimiser, in which a learned potential only chooses the next point. Each energy is then a single point with a search for lower electronic states, magnetic ones included. The values in HSE06-D3(BJ), optB88-vdW and rev-vdW-DF2 are such single points on r²SCAN+rVV10's structures, and not those methods' own minima or saddles.", "search": "The structures were proposed by the potential PET-MAD (PET-MAD-S 1.6, learned from r²SCAN without spin), with D3(BJ) added. For binding, the whole precursor was dropped on the layer from up to 32 starts, and the lowest were briefly annealed with the layer. A reaction's own start counts as bound too, unless the potential's way in to it has a hump that would hinder it. A lower start behind such a hump is noted, or listed as a reaction if it binds by over 1.8 eV. Each search's energies count from the lowest, in DFT, of a few forms of the layer alone, among them any lower one that it had itself made. These reactions were searched, unless a note says otherwise: the sort that is fastest on the clean face and up to two others, at the roomiest places that the layer leaves, and the likeliest of a few sorts of attack on the inhibitor. For each, the precursor was lowered into the layer from up to 32 starts, held with its bonds half made, and annealed. The lowest structures were climbed to saddles, or scanned along those bonds. Where the top was low, the precursor was also drawn back out by stages, to look for a higher point on its way in. DFT then converged the best path's top and its products, but didn't follow the path between them. A saddle has a negative curvature in DFT along the reacting bonds, and may have soft unstable motions besides. Where none was reached, the top is a structure that springs held, without the springs' energy, which can lie above or below the true saddle. Where the way in has a top too, the values are for the one whose free energy at 500 K is estimated to be higher, and each rate takes whichever is higher by its own method and temperature. A second learned potential also annealed some of the best structures, and its structure is used where DFT found that clearly lower. A lower pose or path, or another reaction altogether, may exist.", "warnings": "The optimiser's points go through the program's interface for dynamics, which can warn of a trajectory's energy whenever the search jumps to an unrelated structure. A real change of electronic state at a given structure shows against its single point, and is then listed as a doubt.", "states": "All of these are r²SCAN+rVV10's, unless a key names another method. An atom's number is its place in the cell, and a bonded neighbour is any atom within about 1.3 times the sum of the covalent radii, which at a saddle can be a mere contact. Energies count from the surface before the step, with any arriving gas far away. Atoms' moments are Hirshfeld's. A slab's gap and edges are those of the whole thin slab at its k-points, surface states and underside included, so they aren't the material's own. The dipole is the whole cell's, and is positive where its positive end is on top. The room above a site is the mean distance to the inhibitors' nearest heavy atom from points 1.5, 3 and 4.5 Å above it, each counted up to 6 Å. Positions are those of the precursor and the atoms that hold it, with the vacuum along +z.", "rates": "Rates are by transition-state theory, from each named method's energies on r²SCAN+rVV10's structures, with a value for each temperature. The spread is the range of the methods' logarithms. rev-vdW-DF2 and optB88-vdW are close kin, so their agreement shows little. Gases are ideal, with their translation, rigid rotation, symmetry number and spin. Calculated vibrations are r²SCAN+rVV10's harmonic ones, of the whole molecule and of the surface's light atoms that it engages. A small imaginary one counts as real, and any under 50 cm⁻¹ is raised to that. Vibrations from the clean face are r²SCAN+rVV10's harmonic ones for the same sort of state without the inhibitor, so they leave out any entropy that crowding takes. Estimated vibrations come from a rule of ours, which turns a gas's rigid motions into soft vibrations and is fitted to calculated ones, so their prefactors are only typical ones. On 919 calculated states, most of them outside that fit, it misses the free energy's thermal part by 12% on average (about 13-fold in a rate at 280 °C), and by far more with bulky ligands, so it's shifted to match a like calculated state where there is one. Every site is taken to cover 0.2 nm², to match the calculated one, to ignore its neighbours and to trap each molecule that strikes it while it's empty. Desorption follows from that by detailed balance. “At once” marks a constant over kT/h, about 10¹³ s⁻¹, where this theory fails and no spread is given. A reaction's rate is how fast an unreacted site is converted for good, if that were its only reaction. A product can fall back until its by-product leaves, or until a further step uses it up, which is assumed to take a second. Only the time that a site spends unreacted is counted, so a rate can exceed that step's. The rate includes the wait for a molecule, so it can't exceed the collisions, and methods that all reach that limit may still differ on the barrier. Tunnelling, other conformers and a weakly bound molecule's free gliding are left out, so the spread isn't the whole error. These are single steps on an ideal face, and not rates of growth."}, "known_errors": ["This method's transition states missed our check against measurements: r²SCAN+rVV10 put 18 of 19, mostly of small molecules on silicon and metals, lower against the gas than experiments do, and was off by 0.38 eV on average (76% of their mean size, or 3.7 decades in a rate at 250 °C), and rev-vdW-DF2 by 0.30 eV (59%). A second check judged r²SCAN+rVV10's mean errors by pass marks that we fixed beforehand. Its measurements are mostly of small molecules, and its desorptions mostly of weakly bound ones, near 200 K. The 55 free-energy barriers to desorption from metals were 22% off, mostly too high, which passes, but is no better than guessing one value for all (rev-vdW-DF2 was 30% off, mostly too low, and misses). Without Au and Ag r²SCAN+rVV10's error is 32%, which would miss. The 31 on bare oxides and graphite were 18% off, which passes (rev-vdW-DF2 was 29% off, and misses). The 20 prefactors of desorption were 1.5 decades off, mostly too high, which only just passes, but is no better than guessing one value for all. The 16 free-energy barriers to a first reaction on metals were 26% off, mostly too low, which misses (rev-vdW-DF2 was 26% off, mostly too low, and misses). The 14 free-energy barriers to a layer's decomposition on metals were 51% off, mostly too high, which misses, and is no better than guessing one value for all (rev-vdW-DF2 was 50% off, and misses). The worst was four times too high, in a perfect layer that left its fragments no free site, and 3 more layers gave no value. The 10 chances that a precursor reacts at a collision were 4.2 decades off, too high in 8, which misses, and is no better than guessing one value for all (rev-vdW-DF2 was 4.0 decades off, too high in 8, and misses). About half of those references are our estimates from the dose that saturates a face, whereas the calculation is for its best site. The 12 chances that H₂ or CH₄ reacts at a collision with a metal were 1.6 decades off, too high in 12, which passes (rev-vdW-DF2 was 1.0 decades off, too high in 10, and passes). The 43 full layers' densities were 27% off, which misses. On metals the outcome was right for 42 of 43 molecules that react on heating, and 18 of 27 that leave whole, which misses. Another 5 of its slowest cases hadn't ended. No rate was checked for a precursor of Mo, Ru or Hf, on a native oxide, or for any precursor on a layer.", "The layer is one packing in a small periodic cell, on an ideal slab, and a missing molecule repeats in every cell. A real layer has a range of gaps, and boundaries and dirt, and can spread aside to make room. A co-reactant can also change it, as by hydrolysing a silane's remaining ligands. So these numbers don't say whether a real film grows. No barrier in a layer has been checked against a measurement.", "Forty cases on layers were searched again, from another seed and with twice the effort. In r²SCAN+rVV10, 76 bound states moved by 0.06 eV on average (5% of the binding), and three were lower by 0.2 to 0.9 eV. 126 reactions' tops moved by 0.15 eV (13% of their mean distance from the gas's level): 12 were lower by 0.2 to 1.3 eV, and 14 higher by 0.2 to 1.0. So the fastest rate at 250 °C moved over a hundredfold on 17 of 75 faces. Both searches share their potentials and their rules for sites, and can miss the same path.", "Outside the rates, energies are electronic ones, extrapolated to no smearing, with no zero-point, thermal or entropy terms and no spin–orbit coupling. They hold for this slab and coverage, and the slab's size wasn't varied for this case.", "These are calculated steps on ideal slabs, and no forecast of whether or where a film grows, even where the methods agree. A rule that we built on such steps called 22 of 50 published cases of selective deposition rightly (44%), where always saying “no selectivity” gets 25.", "The SiO₂ slab isn't in its lowest form. The values here count from the slab as it was prepared, unless they say otherwise."], "doubts": ["This is one patch of 1.5 nm² of one glass, whose sites differ from each other and from other patches'. It has strained small rings, and hollows about 5 Å deep."], "on_the_full_layer": {"the_layer_alone": {"room_above_the_roomiest_site_Å": 3.9, "gap_eV": {"r²SCAN+rVV10": 5.66, "HSE06-D3(BJ)": 6.73}, "band_edges_from_the_vacuum_eV": {"r²SCAN+rVV10": {"highest_filled": -6.82, "lowest_empty": -1.16}, "HSE06-D3(BJ)": {"highest_filled": -7.67, "lowest_empty": -0.93}}, "dipole_e_Å": 0.1}, "binding": {"value": {"quantity": "adsorption energy of the whole precursor, which is negative where it binds", "eV": {"r²SCAN+rVV10": -0.63, "HSE06-D3(BJ)": -0.81, "optB88-vdW": -0.85, "rev-vdW-DF2": -0.55}, "agreement": "The slab's 4 methods with dispersion agree on the sign, and span 0.30 eV, or 48% of r²SCAN+rVV10's value."}, "held_by": "no bond or hydrogen bond, going by distances", "shortest_distances_Å": {"its Cl to an inhibitor's H": 2.81}, "height_of_its_Mo_above_the_undisturbed_layer's_highest_heavy_atom_Å": 0.0, "bader_charge_of_the_bound_molecule_e": 0.0}, "reactions": [{"sort": "exchange of its Cl with the face's O–H", "equation": "O–H* + MoCl₅ → O–MoCl₄* + HCl"}, {"sort": "an attack at the O that anchors the inhibitor, with a ligand going to the face's Si", "equation": "[C₂H₅O]* + MoCl₅ → Cl* + [C₂H₅O]MoCl₄", "outcome": "DFT converged a saddle, which in the learned potential leads from the whole precursor to the products. On the way in between the inhibitors, the potential found no hump that lay above both its own top of the reaction and a level 1.1 eV under the gas.", "values": [{"quantity": "energy of the saddle, from the layer and the gas apart", "eV": {"r²SCAN+rVV10": 0.41, "HSE06-D3(BJ)": 0.35, "optB88-vdW": 0.21, "rev-vdW-DF2": 0.48}, "agreement": "The slab's 4 methods with dispersion agree on the sign, and span 0.27 eV, or 66% of r²SCAN+rVV10's value."}, {"quantity": "barrier, from the bound precursor to the saddle", "eV": {"r²SCAN+rVV10": 1.03, "HSE06-D3(BJ)": 1.16, "optB88-vdW": 1.06, "rev-vdW-DF2": 1.03}, "agreement": "The slab's 4 methods with dispersion span 0.13 eV, or 13% of r²SCAN+rVV10's value."}, {"quantity": "reaction energy with all the products on the surface, from the layer and the gas apart", "eV": {"r²SCAN+rVV10": -0.78, "HSE06-D3(BJ)": -0.92, "optB88-vdW": -0.94, "rev-vdW-DF2": -0.7}, "agreement": "The slab's 4 methods with dispersion agree on the sign, and span 0.24 eV, or 31% of r²SCAN+rVV10's value."}, {"quantity": "reaction energy with its last product in the gas, from the layer and the gas apart", "eV": {"r²SCAN+rVV10": -0.01, "HSE06-D3(BJ)": -0.03, "optB88-vdW": 0.09, "rev-vdW-DF2": 0.01}, "agreement": "The slab's 4 methods with dispersion lie on both sides of zero, and span 0.12 eV."}], "states": [{"state": "the reaction's top", "energy_eV": 0.41, "lengths_Å": {"Mo132–O102": 1.91, "Cl133–Si71": 2.2, "Mo132–Cl133": 2.57, "O102–Si71": 2.4}, "height_of_its_Mo_above_the_undisturbed_layer's_highest_heavy_atom_Å": -0.2, "bonded_neighbours_Å": {"Si71": "O78 1.61, O65 1.63, O66 1.64, Cl133 2.20", "O102": "C101 1.47, Mo132 1.91", "Mo132": "O102 1.91, Cl135 2.27, Cl134 2.27, Cl137 2.32, Cl136 2.37, Cl133 2.57", "Cl133": "Si71 2.20, Mo132 2.57"}, "bader_charges_e": {"Si71": 3.27, "O102": -1.05, "Mo132": 2.21, "Cl133": -0.66}, "moments_muB": {"cell": 1.0, "Mo132": 0.79}, "gap_eV": {"r²SCAN+rVV10": 0.81, "HSE06-D3(BJ)": 2.0}, "dipole_e_Å": -0.31}, {"state": "the products on the surface", "energy_eV": -0.78, "lengths_Å": {"Mo132–O102": 1.78, "Cl133–Si71": 2.04, "Mo132–Cl133": 4.37, "O102–Si71": 4.92}, "height_of_its_Mo_above_the_undisturbed_layer's_highest_heavy_atom_Å": 0.9, "bonded_neighbours_Å": {"Si71": "O78 1.60, O65 1.61, O66 1.64, Cl133 2.04", "O102": "C101 1.44, Mo132 1.78", "Mo132": "O102 1.78, Cl134 2.26, Cl135 2.26, Cl136 2.31, Cl137 2.35", "Cl133": "Si71 2.04"}, "bader_charges_e": {"Si71": 3.3, "O102": -0.98, "Mo132": 2.2, "Cl133": -0.79}, "moments_muB": {"cell": 1.0, "Mo132": 0.79}, "gap_eV": {"r²SCAN+rVV10": 0.86, "HSE06-D3(BJ)": 2.06}, "dipole_e_Å": -0.52}, {"state": "the surface without what leaves", "energy_eV": -0.01, "lengths_Å": {"Cl133–Si71": 2.04}, "bonded_neighbours_Å": {"Si71": "O78 1.60, O65 1.61, O66 1.63, Cl133 2.04", "Cl133": "Si71 2.04"}, "bader_charges_e": {"Si71": 3.3, "Cl133": -0.79}, "gap_eV": {"r²SCAN+rVV10": 5.66, "HSE06-D3(BJ)": 6.71}, "dipole_e_Å": 0.11}], "positions_Å": {"the reaction's top": "O65 10.72 1.71 13.46; O66 10.56 -0.81 13.81; Si71 10.14 0.61 14.50; O78 8.68 1.24 14.76; C101 12.84 2.61 15.30; O102 11.99 1.50 15.76; Mo132 11.89 1.23 17.65; Cl133 10.19 -0.31 16.49; Cl134 10.90 0.25 19.44; Cl135 13.35 2.60 18.71; Cl136 10.28 2.97 17.70; Cl137 13.51 -0.42 17.53"}}], "not_searched": ["The clean face's reaction MoCl₅ → MoCl₄* + Cl* wasn't searched here."], "rates": {"celsius": [250, 400, 550], "gas_pressure_Pa": 10, "log10_collisions_with_a_site_per_second": [4.1, 4.1, 4.0], "the_whole_molecule": {"vibrations": "estimated", "entropy_of_adsorption_J_per_mol_K_at_400_C_and_1_bar": -166, "desorption": {"log10_prefactor_per_second_at_400_C": 16.5, "arrhenius_activation_energy_eV_at_400_C": {"r²SCAN+rVV10": 0.48, "optB88-vdW": 0.71, "HSE06-D3(BJ)": 0.67}, "log10_rate_constant_per_second": {"r²SCAN+rVV10": [11.9, 13.0, "at once"], "rev-vdW-DF2": [12.6, "at once", "at once"], "optB88-vdW": [9.7, 11.2, 12.2], "HSE06-D3(BJ)": [10.1, 11.6, 12.4], "spread": [2.9, null, null]}}, "log10_share_of_sites_taken_if_it_did_not_react": {"r²SCAN+rVV10": [-7.7, -8.9, -9.5], "rev-vdW-DF2": [-8.4, -9.4, -10.0], "optB88-vdW": [-5.5, -7.2, -8.1], "HSE06-D3(BJ)": [-5.9, -7.5, -8.4], "spread": [2.9, 2.2, 1.9]}}, "reactions": [{"equation": "O–H* + MoCl₅ → O–MoCl₄* + HCl"}, {"equation": "[C₂H₅O]* + MoCl₅ → Cl* + [C₂H₅O]MoCl₄, where the inhibitor's group is in square brackets", "vibrations": "calculated and estimated", "over_its_transition_state_from_the_bound_molecule": {"log10_prefactor_per_second_at_400_C": 11.1, "arrhenius_activation_energy_eV_at_400_C": {"r²SCAN+rVV10": 1.02, "rev-vdW-DF2": 1.02, "optB88-vdW": 1.05, "HSE06-D3(BJ)": 1.15}, "log10_rate_constant_per_second": {"r²SCAN+rVV10": [1.3, 3.5, 4.9], "rev-vdW-DF2": [1.3, 3.5, 4.9], "optB88-vdW": [1.0, 3.3, 4.7], "HSE06-D3(BJ)": [0.0, 2.5, 4.1], "spread": [1.3, 1.0, 0.8]}}, "log10_reverse_rate_constant_per_second": {"r²SCAN+rVV10": [1.2, 3.9, 5.6], "rev-vdW-DF2": [1.3, 4.0, 5.7], "optB88-vdW": [1.6, 4.2, 5.8], "HSE06-D3(BJ)": [0.4, 3.3, 5.1], "spread": [1.2, 0.9, 0.7]}, "desorption_of_its_by_product": {"log10_rate_constant_per_second": {"r²SCAN+rVV10": ["at once", "at once", "at once"], "rev-vdW-DF2": ["at once", "at once", "at once"], "optB88-vdW": [10.9, 13.0, "at once"], "HSE06-D3(BJ)": [12.3, "at once", "at once"]}}, "log10_chance_that_a_colliding_molecule_reacts_before_it_leaves": {"r²SCAN+rVV10": [-10.6, -9.4, -8.7], "rev-vdW-DF2": [-11.2, -10.0, -9.1], "optB88-vdW": [-8.6, -8.0, -7.5], "HSE06-D3(BJ)": [-10.0, -9.0, -8.4], "spread": [2.6, 2.0, 1.6]}, "log10_rate_per_site_per_second_if_it_were_the_only_reaction": {"r²SCAN+rVV10": [-6.4, -5.4, -4.6], "rev-vdW-DF2": [-7.1, -5.9, -5.1], "optB88-vdW": [-4.5, -3.9, -3.4], "HSE06-D3(BJ)": [-5.9, -4.9, -4.3], "spread": [2.6, 2.0, 1.7]}}]}}, "on_the_layer_with_one_molecule_missing": {"the_layer_alone": {"room_above_the_roomiest_site_Å": 4.5, "gap_eV": {"r²SCAN+rVV10": 5.78, "HSE06-D3(BJ)": 6.85}, "band_edges_from_the_vacuum_eV": {"r²SCAN+rVV10": {"highest_filled": -7.05, "lowest_empty": -1.27}, "HSE06-D3(BJ)": {"highest_filled": -7.89, "lowest_empty": -1.04}}, "dipole_e_Å": 0.0}, "binding": {"value": {"quantity": "adsorption energy of the whole precursor, which is negative where it binds", "eV": {"r²SCAN+rVV10": -1.08, "HSE06-D3(BJ)": -1.12, "optB88-vdW": -1.16, "rev-vdW-DF2": -0.94}, "agreement": "The slab's 4 methods with dispersion agree on the sign, and span 0.22 eV, or 20% of r²SCAN+rVV10's value."}, "held_by": "bonding of its Mo to the face's O", "shortest_distances_Å": {"its Mo to the face's O": 2.25}, "height_of_its_Mo_above_the_undisturbed_layer's_highest_heavy_atom_Å": 1.5, "bader_charge_of_the_bound_molecule_e": -0.09}, "reactions": [{"sort": "exchange of its Cl with the face's O–H", "equation": "O–H* + MoCl₅ → O–MoCl₄* + HCl"}, {"sort": "an attack at the O that anchors the inhibitor, with a ligand going to the face's Si", "equation": "[C₂H₅O]* + MoCl₅ → Cl* + [C₂H₅O]MoCl₄", "outcome": "DFT converged a saddle, which in the learned potential leads from the whole precursor to the products. On the way in between the inhibitors, the potential found no hump that lay above both its own top of the reaction and a level 1.1 eV under the gas.", "values": [{"quantity": "energy of the saddle, from the layer and the gas apart", "eV": {"r²SCAN+rVV10": 0.3, "HSE06-D3(BJ)": 0.29, "optB88-vdW": 0.24, "rev-vdW-DF2": 0.42}, "agreement": "The slab's 4 methods with dispersion agree on the sign, and span 0.18 eV, or 60% of r²SCAN+rVV10's value."}, {"quantity": "barrier, from the bound precursor to the saddle", "eV": {"r²SCAN+rVV10": 1.38, "HSE06-D3(BJ)": 1.4, "optB88-vdW": 1.4, "rev-vdW-DF2": 1.36}, "agreement": "The slab's 4 methods with dispersion span 0.04 eV, or 3% of r²SCAN+rVV10's value."}, {"quantity": "reaction energy with all the products on the surface, from the layer and the gas apart", "eV": {"r²SCAN+rVV10": -0.56, "HSE06-D3(BJ)": -0.63, "optB88-vdW": -0.62, "rev-vdW-DF2": -0.47}, "agreement": "The slab's 4 methods with dispersion agree on the sign, and span 0.16 eV, or 29% of r²SCAN+rVV10's value."}, {"quantity": "reaction energy with its last product in the gas, from the layer and the gas apart", "eV": {"r²SCAN+rVV10": -0.03, "HSE06-D3(BJ)": -0.03, "optB88-vdW": 0.08, "rev-vdW-DF2": -0.02}, "agreement": "The slab's 4 methods with dispersion lie on both sides of zero, and span 0.11 eV."}], "states": [{"state": "the reaction's top", "energy_eV": 0.3, "lengths_Å": {"Mo126–O104": 2.07, "Cl127–Si71": 2.48, "Mo126–Cl127": 2.45, "O104–Si71": 1.84}, "height_of_its_Mo_above_the_undisturbed_layer's_highest_heavy_atom_Å": 0.6, "bonded_neighbours_Å": {"Si71": "O78 1.63, O65 1.63, O66 1.64, O104 1.84, Cl127 2.48", "O104": "C103 1.48, Si71 1.84, Mo126 2.07", "Mo126": "O104 2.07, Cl131 2.25, Cl130 2.28, Cl128 2.30, Cl129 2.32, Cl127 2.45", "Cl127": "Mo126 2.45, Si71 2.48"}, "bader_charges_e": {"Si71": 3.3, "O104": -1.25, "Mo126": 2.18, "Cl127": -0.6}, "moments_muB": {"cell": 1.0, "Mo126": 0.81}, "gap_eV": {"r²SCAN+rVV10": 0.55, "HSE06-D3(BJ)": 1.71}, "dipole_e_Å": -0.26}, {"state": "the products on the surface", "energy_eV": -0.56, "lengths_Å": {"Mo126–O104": 1.8, "Cl127–Si71": 2.07, "Mo126–Cl127": 2.98, "O104–Si71": 4.46}, "height_of_its_Mo_above_the_undisturbed_layer's_highest_heavy_atom_Å": 1.9, "bonded_neighbours_Å": {"Si71": "O78 1.59, O65 1.60, O66 1.63, Cl127 2.07", "O104": "C103 1.42, Mo126 1.80", "Mo126": "O104 1.80, Cl130 2.24, Cl131 2.31, Cl129 2.31, Cl128 2.36, Cl127 2.98", "Cl127": "Si71 2.07, Mo126 2.98"}, "bader_charges_e": {"Si71": 3.3, "O104": -1.0, "Mo126": 2.21, "Cl127": -0.77}, "moments_muB": {"cell": 1.0, "Mo126": 0.78}, "gap_eV": {"r²SCAN+rVV10": 1.0, "HSE06-D3(BJ)": 2.19}, "dipole_e_Å": -0.66}, {"state": "the surface without what leaves", "energy_eV": -0.03, "lengths_Å": {"Cl127–Si71": 2.04}, "bonded_neighbours_Å": {"Si71": "O78 1.60, O65 1.61, O66 1.64, Cl127 2.04", "Cl127": "Si71 2.04"}, "bader_charges_e": {"Si71": 3.3, "Cl127": -0.79}, "gap_eV": {"r²SCAN+rVV10": 5.74, "HSE06-D3(BJ)": 6.79}, "dipole_e_Å": -0.31}]}], "not_searched": ["The clean face's reaction MoCl₅ → MoCl₄* + Cl* wasn't searched here."], "rates": {"celsius": [250, 400, 550], "gas_pressure_Pa": 10, "log10_collisions_with_a_site_per_second": [4.1, 4.1, 4.0], "the_whole_molecule": {"vibrations": "estimated", "entropy_of_adsorption_J_per_mol_K_at_400_C_and_1_bar": -186, "desorption": {"log10_prefactor_per_second_at_400_C": 17.6, "arrhenius_activation_energy_eV_at_400_C": {"r²SCAN+rVV10": 1.02, "rev-vdW-DF2": 0.88, "optB88-vdW": 1.1, "HSE06-D3(BJ)": 1.06}, "log10_rate_constant_per_second": {"r²SCAN+rVV10": [7.7, 9.9, 11.3], "rev-vdW-DF2": [9.0, 11.0, 12.2], "optB88-vdW": [6.9, 9.3, 10.8], "HSE06-D3(BJ)": [7.4, 9.7, 11.1], "spread": [2.1, 1.7, 1.4]}}, "log10_share_of_sites_taken_if_it_did_not_react": {"r²SCAN+rVV10": [-3.6, -5.9, -7.3], "rev-vdW-DF2": [-4.9, -6.9, -8.1], "optB88-vdW": [-2.8, -5.2, -6.8], "HSE06-D3(BJ)": [-3.2, -5.6, -7.0], "spread": [2.1, 1.7, 1.3]}}, "reactions": [{"equation": "O–H* + MoCl₅ → O–MoCl₄* + HCl"}, {"equation": "[C₂H₅O]* + MoCl₅ → Cl* + [C₂H₅O]MoCl₄, where the inhibitor's group is in square brackets", "vibrations": "estimated", "over_its_transition_state_from_the_bound_molecule": {"log10_prefactor_per_second_at_400_C": 13.2, "log10_rate_constant_per_second": {"r²SCAN+rVV10": [-0.6, 2.5, 4.4], "rev-vdW-DF2": [-0.5, 2.6, 4.5], "optB88-vdW": [-0.8, 2.3, 4.3], "HSE06-D3(BJ)": [-0.9, 2.3, 4.3], "spread": [0.4, 0.3, 0.2]}}, "log10_rate_per_site_per_second_if_it_were_the_only_reaction": {"r²SCAN+rVV10": [-4.2, -3.4, -2.9], "rev-vdW-DF2": [-5.4, -4.3, -3.6], "optB88-vdW": [-3.6, -2.9, -2.5], "HSE06-D3(BJ)": [-4.1, -3.3, -2.8], "spread": [1.8, 1.4, 1.1]}}]}}, "run_times": ["annealing of the layer with the learned potential PET-MAD and D3(BJ), 2 runs (125 to 131 atoms): 368 to 498 s each on 16 vCPUs (AMD EPYC, Intel Xeon).", "search for the precursor's poses on the layer with the learned potential PET-MAD and D3(BJ), 2 runs (131 to 137 atoms): 807 to 883 s each on 16 vCPUs (AMD EPYC, Intel Xeon).", "search for the precursor's reaction in the layer with the learned potential PET-MAD and D3(BJ), 4 runs (131 to 137 atoms): 1,900 to 3,198 s each on 16 vCPUs (AMD EPYC, Intel Xeon).", "r²SCAN+rVV10 relaxation of a molecule in the DFT code, with the learned potential PET-MAD choosing the steps, 2 runs (2 to 6 atoms): 15 to 104 s each on 8 vCPUs (AMD EPYC).", "r²SCAN+rVV10 single point of a molecule in the DFT code, with a search for lower electronic states, 2 runs (2 to 6 atoms): 16 to 59 s each on 8 vCPUs (AMD EPYC).", "r²SCAN+rVV10 relaxation, with the learned potential PET-MAD choosing the steps, 23 runs (118 to 137 atoms): 22 to 511 s each on 16 vCPUs (AMD EPYC, Intel Xeon).", "anneals by molecular dynamics, and relaxations with a learned potential, and not DFT, 6 runs (131 to 137 atoms): 137 to 166 s each on one shared H100.", "r²SCAN+rVV10 single point, with a search for lower electronic states, 16 runs (118 to 137 atoms): 53 to 263 s each on 16 vCPUs (AMD EPYC).", "r²SCAN+rVV10 search for a saddle in the DFT code, with the learned potential PET-MAD choosing the steps, 6 runs (131 to 137 atoms): 240 to 1,299 s each on 16 vCPUs (AMD EPYC, Intel Xeon).", "r²SCAN+rVV10 relaxation of a molecule in the DFT code, with the learned potential PET-MAD choosing the steps, 2 runs (13 atoms): 146 to 225 s each on 16 vCPUs (AMD EPYC, Intel Xeon).", "r²SCAN+rVV10 single point of a molecule in the DFT code, with a search for lower electronic states, 2 runs (13 atoms): 49 to 51 s each on 16 vCPUs (AMD EPYC).", "rev-vdW-DF2 single point, with a search for lower electronic states, 2 runs (125 to 131 atoms): 43 to 46 s each on 16 vCPUs (AMD EPYC).", "optB88-vdW single point, with a search for lower electronic states, 2 runs (125 to 131 atoms): 42 to 55 s each on 16 vCPUs (AMD EPYC).", "HSE06-D3(BJ) single point, with a search for lower electronic states (131 atoms): 15 s on one H200.", "rev-vdW-DF2 single point of a molecule in the DFT code, with a search for lower electronic states, 2 runs (2 to 6 atoms): 15 to 35 s each on 8 vCPUs (AMD EPYC).", "optB88-vdW single point of a molecule in the DFT code, with a search for lower electronic states, 2 runs (2 to 6 atoms): 11 to 36 s each on 8 vCPUs (AMD EPYC).", "HSE06-D3(BJ) single point of a molecule in the DFT code, with a search for lower electronic states, 3 runs (6 to 13 atoms): 11 to 16 s each on one H200.", "HSE06-D3(BJ) single point of a molecule in the DFT code, with a search for lower electronic states (2 atoms): 14 s on 8 vCPUs (AMD EPYC).", "rev-vdW-DF2 single point of a molecule in the DFT code, with a search for lower electronic states, 2 runs (13 atoms): 47 to 57 s each on 16 vCPUs (AMD EPYC).", "optB88-vdW single point of a molecule in the DFT code, with a search for lower electronic states, 2 runs (13 atoms): 56 to 134 s each on 16 vCPUs (AMD EPYC, Intel Xeon).", "rev-vdW-DF2 single points on 7 structures in the DFT code, with a search for lower electronic states, 2 runs (131 to 137 atoms): 704 to 758 s each on 16 vCPUs (AMD EPYC).", "optB88-vdW single points on 7 structures in the DFT code, with a search for lower electronic states, 2 runs (131 to 137 atoms): 596 to 831 s each on 16 vCPUs (AMD EPYC).", "HSE06-D3(BJ) single points on 7 structures in the DFT code, with a search for lower electronic states, 2 runs (131 to 137 atoms): 133 to 207 s each on one H200.", "r²SCAN+rVV10 force constants by finite differences in the DFT code, 3 runs (131 to 137 atoms): 1,614 to 1,822 s each on 16 vCPUs (AMD EPYC, Intel Xeon).", "r²SCAN+rVV10 force constants by finite differences in the DFT code (6 atoms): 446 s on 8 vCPUs (AMD EPYC).", "r²SCAN+rVV10 held relaxation, with the learned potential PET-MAD choosing the steps, 2 runs (131 atoms): 186 to 305 s each on 16 vCPUs (AMD EPYC).", "HSE06-D3(BJ) single point, with a search for lower electronic states (125 atoms): 15 s on one H100."]}